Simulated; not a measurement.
{"formula": "ThSi", "space_group": "Pnma", "property": "relaxed structure and ground state", "method": {"name": "PBE0", "program": "dft", "in_general": "The crystal is relaxed with density functional theory in a plane-wave PAW code, using PBE0, a hybrid functional with a quarter of exact exchange, with spin. DFT starts from a learned potential's guess (PET-MAD or PET-OMat) where that lies near the starting structure, and from the starting structure too where the guess goes far. A few collinear magnetic orders are tried wherever a moment survives, and the relaxation keeps the starting symmetry unless such an order lowers it. All this is at 0 K, for perfectly ordered crystals, without zero-point energy, spin–orbit coupling, a Hubbard U or long-range dispersion forces. Here r²SCAN relaxes each crystal first and searches its magnetic orders. PBE0 then relaxes it again on a coarser k-mesh, and its energy is corrected to the usual mesh by the change that r²SCAN shows between the two. In HSE06, where we tested it, that leaves an error of about 2 meV per atom in an insulator, and up to 20 in a metal. Where both functionals give a crystal no moments and a gap of over 0.15 eV, and r²SCAN shows that the coarser mesh displaces its structure, that is corrected in the same way."}, "notes": ["Thorium has no stable isotope, so this crystal is radioactive.", "PBE0 began from r²SCAN's result, and ran on a coarser k-mesh. Its energy is corrected to the usual mesh by the change that r²SCAN shows between the two, which in a metal leaves it uncertain by 5 to 20 meV per atom."], "structure": {"cell": {"a": 7.907, "b": 4.145, "c": 5.908}, "sites": [["Th", "4c", 0.1787, 0.25, 0.1233], ["Si", "4c", 0.0399, 0.25, 0.6287]], "relaxed_in": "PBE0", "starting_structure": "a measured one from the Crystallography Open Database", "before_relaxation": {"space_group": "Pnma", "cell": {"a": 7.88, "b": 4.15, "c": 5.89}, "sites": [["Th", "4c", 0.18, 0.25, 0.13], ["Si", "4c", 0.03, 0.25, 0.61]]}}, "values": {"volume_Å3_per_atom": 24.2, "density_g_per_cm3": 8.92, "formation_energy_eV_per_atom": -0.839, "band_gap_eV": 0.0, "magnetic_order": "none"}, "measured": ["Measured at an unlisted temperature: a = 7.880 Å, b = 4.150 Å and c = 5.890 Å (Jacobson et al., Journal of the American Chemical Society 78, 4850, 1956; COD 4124657). The relaxed volume is 0.5% larger. In the measured cell, the relaxed fractional coordinates put every atom within 0.14 Å of its measured place. One Si atom's 2 nearest Si in the measured crystal lie at a mean of 2.49 Å, and in the relaxed one the same atoms lie at a mean of 2.65 Å. Either the calculation or the measurement may be at fault, since published coordinates are often much less sure than the cell."], "notes_on_the_results": {"notes": ["Relaxed ThSi: space group Pnma, 8 atoms in the primitive cell, 24.20 Å³ per atom, 8.92 g/cm³", "Neighbours: Th has 7 Si at 3.04 to 3.22 Å and 6 Th (4 at 3.78 and 2 at 3.80 Å). Si has 2 Si at 2.65 Å (103° apart) and 7 Th at 3.04 to 3.22 Å.", "Formation energy: −0.839 eV per atom, from fcc Th (space group Fm-3m) and Si (space group Fd-3m).", "Magnetism: no moments. No lower state with moments came from a search in r²SCAN.", "r²SCAN had relaxed the crystal to 24.39 Å³ per atom.", "Band gap (PBE0): none, so it is a metal."]}, "run_times": {"this_calculation": ["r²SCAN single point, 12 runs (8 atoms): from 5 s (90 k-points) to 28 s (180 k-points, spin-polarised, light settings) on 4 vCPUs, summing to 3.1 min.", "r²SCAN single point, 2 runs (16 atoms, 90 k-points, spin-polarised, light settings): 8 to 12 s each on 16 vCPUs (AMD EPYC).", "r²SCAN relaxation (8 atoms, 210 k-points, 6 steps): 8 s on 16 vCPUs (AMD EPYC).", "PBE0 relaxation (8 atoms, 90 k-points, 5 steps): 3.8 min on 16 vCPUs (AMD EPYC).", "Together these used 80 vCPU-minutes."]}}